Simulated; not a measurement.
{"property": "capture of carriers at a defect's level", "host": "Hf₀.₅Zr₀.₅O₂ in hafnia's polar orthorhombic form, with Hf and Zr in alternate (001) planes", "formula": "HfZrO4", "space_group": "Pc", "defect": "Sc on a site of Hf next to a vacancy of O", "symbol": "Sc_Hf–v_O", "level": "(0/-1)", "lies_on": "site 3 of O's 4 kinds (2 Hf and 2 Zr at a mean 2.19 Å in the crystal)", "method": "Every value is calculated by DFT, and not measured, in our plane-wave PAW DFT code. Each is under its method's name: the screened hybrid HSE06; DD-r²SCAN, which is r²SCAN with a share of 1/ε∞ = 0.205 of unscreened exact exchange; the middle-range hybrid HISS; or plain r²SCAN, whose gap is too narrow. The cell has 144 sites, on r²SCAN's lattice, with one mean-value k-point and smooth cutoffs centred on 510 eV (HSE06 and HISS) and 540 eV (DD-r²SCAN and r²SCAN). Each charge's start came from a search of many sites, shapes and spins in r²SCAN and HSE06, on an earlier build. HSE06 relaxed those starts. To find two states that a downhill path joins, one charge's structure is then given the other charge and relaxed. Each method relaxed both states at those spins, and followed each along the line through the minima, with closed shells kept unpolarised. Lower electronic states were searched for at both minima's structures, and not at the other points. The points take a looser SCF tolerance than the default, which moved a test's energy by under 0.2 meV. Where the carrier leaves its orbital on the defect, the difference of the two curves is extended as a straight line. Levels have Kumagai and Oba's correction (Phys. Rev. B 89, 195205), and count from that method's own band edges. The ions beyond the cell are added, as a second vibration that a point charge displaces, to the relaxation energies, Huang–Rhys factors, light, barriers and cross-sections. Cross-sections follow Alkauskas, Yan and Van de Walle (Phys. Rev. B 90, 075202), on each method's anharmonic curves. All take HSE06's electron–phonon coupling with the bands within 26 meV of the edge, uncorrected for the cell's charge, and a point charge's Sommerfeld factor at HSE06's harmonic mean mass. That analysis is by our own code. There is no spin–orbit coupling, dispersion term, vibrational entropy or narrowing of the gap by vibrations.", "lab_check": {"result": "This kind missed most of the marks that were set before it was compared with measurements. Only its levels passed. The figures are HSE06's, mostly for Si, Ge and GaN, and no gate oxide or silicon nitride was checked.", "levels": "Passed in HSE06 and DD-r²SCAN, and missed in the other two. 55 of 57 were found, and missed by 0.13 eV on average (10% of the gap), and by up to 0.67. DD-r²SCAN's missed by 0.13, HISS's by 0.18 and r²SCAN's by 0.28. Differences within a host missed by 0.14 eV, which is 90% of their mean size, though those over 0.2 eV had the right sign in 93% of pairs. The only three in oxides (Ga₂O₃ and ZnO) were all about 0.4 eV too shallow (34 to 71% of their depth). HSE06's gaps of GaN and AlN are 8% too narrow, and the other hybrids' 5 to 16% too wide. Oxides' gaps may be further off.", "relaxation_energies": "Missed. 20 were too large by 0.17 eV on average (53% of the measured mean), as an offset and not a factor, and the other hybrids' were larger still. In GaN about 0.07 eV of that comes from how the measured ones are defined. Changes within a host were good to 28%, and those over 0.1 eV had the right sign in 96% of pairs. Ten phonon energies were 37% too low, largely as they leave out the ions beyond the cell.", "light": "Missed. All 16 energies were too low, by 0.45 eV on average (17%; DD-r²SCAN's missed by 12% and HISS's by 11%) and by up to 1.3 in ZnO, though changes over 0.2 eV within a host all had the right sign. Ten widths in GaN were within 11% on average, but their order was unreliable.", "cross_sections": "Missed badly. 30 of 44 got a value. The 16 that release under three times their relaxation energy were off by a median factor of 10, and by up to 10⁵. The other 14 were off by a median factor of about 6,000, and by up to 10¹⁰ or more, nearly all too low, as were all 7 at attractive centres.", "barriers": "Missed. The cross-sections' own had a value for only 11, which missed by 0.02 eV on average, or as much as their size. Of the 16 classical barriers on the curves, 8 were under 0.1 eV, and the rest were 0.12 to 2.3 eV. So a high barrier or a small cross-section here doesn't show that the real capture is slow."}, "known_error": "A random sample, of 69 levels of 25 defects, was repeated in HSE06 in a cell about twice as large, at one k-point. In gaps over 2 eV the levels moved by 0.3% of the gap on average, the relaxation energies by 1.5% of their mean and the barriers by 5% of theirs. In narrower gaps those were 1.3%, 7% and 27%, the last mostly in a few cases. Cross-sections typically moved under twofold, but at worst by over 10⁵ (in Ge). By the later, fuller set of those repeats, about one in nine distances between the minima, and one in seven Huang–Rhys factors, moved by 10% or more. Searching 26 crossings in all coordinates changed their barriers by about 20% of their mean, and lowered 5 by over 0.1 eV. In a small cell, VASP's HSE06 repeated 172 sums of the two relaxation energies to 0.3% of their mean in the wider gaps, and to 0.5% in the narrower. In one more it ended in another electronic state, and was 55% higher. A barrier that rests on an extended curve is rough. Searching 61 defects again, with three times the random moves, found a lower state at 7 of their 183 stable charges (4%).", "definitions": "Q is the mass-weighted distance along the straight line from the higher charge's minimum (x = 0) to the lower's (x = 1). A charge's relaxation energy is its energy at the other's structure above its own minimum. Its phonon energy is from the cell's curvature along Q about that minimum, and its Huang–Rhys factor counts the phonons in its relaxation. A barrier on the curves is the least classical energy at which the two states meet, with the carrier at its band's edge. Tunnelling or a crossing off the line can make a real activation energy far lower, and a repulsive centre's field adds to it. Marcus's is (released − λ)²/4λ, for the mean relaxation energy λ, where the two are within twofold. A capture is inverted if it releases more than the final charge's relaxation energy. Light's energies are vertical ones, between the level and that band's edge. They're given where they lie in the gap and both charges keep the carrier on the defect, and don't show that it glows. A width is at half height, for a Gaussian. It takes one vibration along the line for all those in the cell, and so is narrower than they would give wherever soft and stiff ones both take part. A cross-section is for direct capture by many phonons alone, into one final structure, and is the coefficient over √(3kT/m), with the density-of-states mass. It leaves out capture through excited or hydrogen-like states, other vibrations, Auger capture and light, so a real one can be far larger. The carrier is taken to be in its band, though many oxides trap holes by themselves. A host's atom between the sites, with an empty site beside it, has sometimes just swung aside by about 1 Å, with its bonds whole. A small v is a vacancy.", "notes_with_values_in_HSE06_unless_they_name_another_method": ["In this host HSE06 traps a hole with no defect, about 0.35 eV from its band's edge. So a defect binds one only by as much as its level is deeper than that.", "Some of these results are doubtful; see the notes after them."], "band_gap_eV": {"HSE06": 5.62, "DD-r²SCAN": 6.33, "HISS": 6.49, "r²SCAN": 4.47}, "level_above_valence_band_eV": {"HSE06": 4.09, "DD-r²SCAN": 4.5, "HISS": 4.76, "r²SCAN": 3.31}, "distance_between_the_minima_u½Å": {"HSE06": 2.41, "DD-r²SCAN": 2.38, "HISS": 2.41, "r²SCAN": 2.31}, "longest_move_of_an_atom_Å": {"HSE06": 0.11, "DD-r²SCAN": 0.11, "HISS": 0.11, "r²SCAN": 0.11}, "part_of_each_relaxation_energy_from_ions_beyond_the_cell_eV": 0.29, "states": [{"charge": 0, "net_spin_μB": 1, "structure_in_HSE06": "One Sc lies on a 7-fold site of Hf, with 6 O at 2.05 to 2.21 Å. A 4-fold site of O is empty, 2.42 Å from the Sc.", "relaxation_energy_eV": {"HSE06": 0.94, "DD-r²SCAN": 0.96, "HISS": 1.01, "r²SCAN": 0.86}, "phonon_energy_meV": {"HSE06": 31, "DD-r²SCAN": 31, "HISS": 32, "r²SCAN": 30}, "Huang_Rhys_factor": {"HSE06": 25.0, "DD-r²SCAN": 25.0, "HISS": 26.0, "r²SCAN": 23.0}}, {"charge": -1, "net_spin_μB": 0, "structure_in_HSE06": "One Sc lies on a 7-fold site of Hf, with 6 O at 2.05 to 2.23 Å. A 4-fold site of O is empty, 2.35 Å from the Sc.", "relaxation_energy_eV": {"HSE06": 0.9, "DD-r²SCAN": 0.92, "HISS": 0.97, "r²SCAN": 0.81}, "phonon_energy_meV": {"HSE06": 31, "DD-r²SCAN": 31, "HISS": 32, "r²SCAN": 30}, "Huang_Rhys_factor": {"HSE06": 24.0, "DD-r²SCAN": 24.0, "HISS": 25.0, "r²SCAN": 21.0}}], "electron_capture": {"reaction": "Sc_Hf–v_O(0) + e⁻ → Sc_Hf–v_O(-1)", "centre": "neutral", "energy_released_eV": {"HSE06": 1.53, "DD-r²SCAN": 1.83, "HISS": 1.74, "r²SCAN": 1.16}, "barrier_on_the_curves_eV": {"r²SCAN": 0.04}, "Marcus's_barrier_eV": {"HSE06": 0.1, "DD-r²SCAN": 0.21, "HISS": 0.14, "r²SCAN": 0.03}, "emitted_light_eV": {"HSE06": 0.63, "DD-r²SCAN": 0.91, "HISS": 0.76, "r²SCAN": 0.34}, "its_width_at_0_K_eV": {"HSE06": 0.47, "DD-r²SCAN": 0.48, "HISS": 0.49}, "absorbed_light_that_frees_the_carrier_eV": {"HSE06": 2.47, "DD-r²SCAN": 2.78, "HISS": 2.75, "r²SCAN": 2.02}, "direct_multiphonon_cross_section_at_300_K_cm²": {"HSE06": 3.6e-17, "DD-r²SCAN": 2.1e-18, "HISS": 1.3e-17, "r²SCAN": 2.4e-16}, "its_range_among_the_hybrids_in_decades": 1.2, "in_HSE06": {"coupling_eV_per_u½Å": 0.006, "coupling_taken_at": "Sc_Hf–v_O(-1)", "Sommerfeld_factor_at_300_K": 1.0, "coefficient_at_300_K_cm³_per_s": 3.1e-10, "cross_section_cm²": {"150 K": 2.7e-17, "450 K": 5.2e-17}, "its_activation_energy_near_300_K_eV": 0.02}}, "hole_capture": {"reaction": "Sc_Hf–v_O(-1) + h⁺ → Sc_Hf–v_O(0)", "centre": "attractive", "energy_released_eV": {"HSE06": 4.09, "DD-r²SCAN": 4.5, "HISS": 4.76, "r²SCAN": 3.31}, "barrier_on_the_curves_eV": {"HSE06": "over 2.5", "DD-r²SCAN": "over 2.5", "HISS": "over 2.5"}, "Marcus's_barrier_eV": {"HSE06": "over 2.5", "DD-r²SCAN": "over 2.5", "HISS": "over 2.5", "r²SCAN": 1.82}, "emitted_light_eV": {"HSE06": 3.15, "DD-r²SCAN": 3.55, "HISS": 3.75, "r²SCAN": 2.45}, "its_width_at_0_K_eV": {"HSE06": 0.49, "DD-r²SCAN": 0.5, "HISS": 0.51, "r²SCAN": 0.48}, "absorbed_light_that_frees_the_carrier_eV": {"HSE06": 4.99, "DD-r²SCAN": 5.42, "HISS": 5.73, "r²SCAN": 4.12}, "doubts_on_the_cross_section": "In HSE06 the capture releases over three times its relaxation energy, where one vibration gives far too little, and other routes usually take over. An attractive centre often captures much faster through its hydrogen-like states.", "direct_multiphonon_cross_section_at_300_K_cm²": {"HSE06": "under 1e-24", "DD-r²SCAN": "under 1e-24", "HISS": "under 1e-24", "r²SCAN": "under 1e-24"}, "in_HSE06": {"coupling_eV_per_u½Å": 0.0069, "coupling_taken_at": "Sc_Hf–v_O(0)", "Sommerfeld_factor_at_300_K": 9.0}}, "agreement_between_methods": {"the_level_lies": {"in the gap's upper half": "HSE06, DD-r²SCAN, HISS and r²SCAN"}, "the_lower_barrier_on_the_curves_is": {"the electron's": "HSE06, DD-r²SCAN, HISS and r²SCAN"}, "the_electron's_capture_is": {"inverted": "HSE06, DD-r²SCAN, HISS and r²SCAN"}, "the_hole's_capture_is": {"inverted": "HSE06, DD-r²SCAN, HISS and r²SCAN"}, "range_of_λ_among_the_hybrids_as_percent_of_its_mean": 7}, "atoms_in_HSE06": {"orbital_that_takes_the_carrier": "By Löwdin's projections at x = 0.5 and one k-point, which can make like atoms differ, it has 27% on Hf1 (mostly d), 25% on Zr1 (mostly d), 20% on Zr2 (mostly d) and 7% on Sc1 (mostly d), and 3% on the half of the atoms that is furthest from the defect.", "bonds_and_near_distances_that_change_most_Å_from_0_to_-1": ["Hf1–Zr1 3.567 → 3.388", "Zr2–Zr1 3.651 → 3.474", "Hf1–Zr2 3.512 → 3.360", "O11–Zr1 2.108 → 2.215", "Hf1–O10 2.108 → 2.198", "Zr2–O12 2.004 → 2.077", "Hf2–O5 2.321 → 2.270", "O2–Sc1 2.072 → 2.119", "Zr3–O4 2.322 → 2.277"], "shortest_distances_between_a_vacancy's_neighbours_Å": ["Hf–Zr 3.51 → 3.36 (3.43 in the perfect crystal)", "Hf–Zr 3.57 → 3.39 (3.48 in the perfect crystal)", "Zr–Zr 3.65 → 3.47 (3.54 in the perfect crystal)", "Zr–Sc 3.65 → 3.52 (3.48 in the perfect crystal)", "Hf–Sc 3.75 → 3.61 (3.53 in the perfect crystal)", "Sc–Zr 4.08 → 3.94 (3.90 in the perfect crystal)"], "columns": "atom | place at x = 0, in Å from the defect's middle | move to x = 1, in Å | moments at x = 0 and 1, in μB | Bader charges likewise", "nearest_atoms": ["Sc1 | 0.84 0.55 0.68 | -0.05 -0.05 -0.04 | 0.06 0.00 | 2.16 2.13", "O1 | -0.21 2.06 -0.22 | 0.01 0.04 0.03 | 0.01 0.00 | -1.39 -1.39", "O2 | 1.31 1.48 2.47 | -0.02 -0.02 -0.01 | 0.00 0.00 | -1.36 -1.36", "O3 | 2.50 1.51 -0.18 | -0.01 -0.01 -0.01 | 0.00 0.00 | -1.37 -1.38", "O4 | -0.67 -0.56 1.70 | -0.01 0.01 0.06 | 0.02 0.00 | -1.42 -1.41", "O5 | 1.70 -0.87 -0.69 | 0.05 -0.03 0.00 | 0.01 0.00 | -1.41 -1.41", "Zr1 | -2.26 0.48 -1.98 | 0.07 -0.07 0.04 | 0.24 0.00 | 2.54 2.38", "O6 | 2.02 -0.90 1.87 | -0.01 -0.02 0.00 | 0.00 0.00 | -1.38 -1.38", "Hf1 | -1.95 -1.96 0.61 | 0.04 0.07 -0.08 | 0.26 0.00 | 2.47 2.18", "Zr2 | 0.46 -1.96 -1.95 | -0.05 0.06 0.04 | 0.17 0.00 | 2.63 2.50", "O7 | -0.62 -0.53 -3.08 | 0.00 0.00 -0.06 | 0.03 0.00 | -1.42 -1.41", "O8 | -0.18 -2.86 -0.14 | 0.02 -0.04 0.02 | 0.03 0.00 | -1.41 -1.40", "O9 | -3.44 -0.93 -0.68 | -0.04 0.01 0.00 | 0.03 0.00 | -1.42 -1.40", "Hf2 | 3.34 -1.90 0.58 | 0.00 0.00 0.00 | 0.00 0.00 | 2.78 2.78", "Zr3 | -2.23 0.45 3.09 | 0.00 -0.01 0.00 | 0.00 0.00 | 2.74 2.73", "O10 | -1.38 -2.91 2.40 | 0.01 0.00 0.00 | 0.01 0.00 | -1.37 -1.37", "O11 | -3.99 1.44 -2.68 | -0.02 -0.01 0.01 | 0.01 0.00 | -1.35 -1.36", "O12 | 1.28 -3.62 -2.72 | -0.02 -0.01 0.04 | 0.01 0.00 | -1.35 -1.37"]}, "curves_in_HSE06": {"columns": "x | Q in u½Å | the cell's energy in eV above its own minimum, of Sc_Hf–v_O(0) | of Sc_Hf–v_O(-1). Brackets mark a point that the curve leaves out, as one charge's electrons are changing their state there or before it, and a dash one that wasn't obtained.", "points": ["-2.08 | -5.00 | 2.435 | –", "-1.49 | -3.59 | 1.383 | (3.061)", "-0.97 | -2.33 | 0.595 | (2.135)", "-0.46 | -1.12 | 0.138 | 1.265", "0.00 | 0.00 | 0.000 | 0.615", "0.25 | 0.60 | 0.041 | 0.352", "0.50 | 1.21 | 0.163 | 0.159", "0.75 | 1.81 | 0.368 | 0.040", "1.00 | 2.41 | 0.656 | 0.000", "1.47 | 3.54 | 1.420 | 0.146", "1.94 | 4.69 | 2.505 | 0.608", "2.42 | 5.84 | 3.906 | 1.407", "2.92 | 7.03 | 5.683 | 2.608"]}, "host_crystal": {"primitive_cell_Å": ["0.0000 5.0511 0.0000", "-0.0077 0.0000 5.0781", "5.2654 0.0000 -0.0080"], "supercell_matrix": [[-2, 1, -1], [1, -2, -1], [-1, -2, 1]], "nearest_image_Å": 12.5, "means_over_directions_in_r²SCAN": {"optical_permittivity": 4.88, "static_permittivity": 23.6, "mean_longitudinal_optical_phonon_meV": 83}, "masses_of_one_band_and_valley_in_HSE06": {"electron": {"density_of_states": 1.8, "harmonic_mean": 1.8}, "hole": {"density_of_states": 2.5, "harmonic_mean": 1.7}}}, "notes_on_the_results": {"notes_with_values_in_HSE06_unless_they_name_another_method": ["This Sc_Hf–v_O(0) lies 0.19 eV above the lowest that was found at that charge, which lies on site 2 of O's 4 kinds (2 Hf and 1 Zr at a mean 2.11 Å in the crystal). The level between the two charges' lowest states, which needs a change of site, is at 4.28 eV from the valence band's edge."]}, "run_times": ["HSE06 relaxation and search for lower electronic states in our DFT code, 4 runs (143 atoms): 28 to 40 s each on one H100.", "HSE06 in our DFT code: both charges' relaxations, the points of both curves, and the searches for lower electronic states (143 atoms): 247 s on one H100.", "HSE06 relaxation of the perfect supercell, and band edges in the primitive cell, in our DFT code (144 atoms): 24 s on one H200.", "HSE06 electron–phonon couplings with the band edges in our DFT code (143 atoms): 132 s on one H100.", "DD-r²SCAN in our DFT code: both charges' relaxations, the points of both curves, and the searches for lower electronic states (143 atoms): 274 s on one H100.", "DD-r²SCAN relaxation of the perfect supercell, and band edges in the primitive cell, in our DFT code (144 atoms): 24 s on one H200.", "HISS in our DFT code: both charges' relaxations, the points of both curves, and the searches for lower electronic states (143 atoms): 284 s on one H100.", "HISS relaxation of the perfect supercell, and band edges in the primitive cell, in our DFT code (144 atoms): 34 s on one H200.", "r²SCAN in our DFT code: both charges' relaxations, the points of both curves, and the searches for lower electronic states (143 atoms): 1,301 s on 32 vCPUs (AMD EPYC 9755).", "r²SCAN relaxation of the perfect supercell, and band edges in the primitive cell, in our DFT code (144 atoms): 17 s on 32 vCPUs (AMD EPYC)."]}